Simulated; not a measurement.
{"formula": "Rh2IrPt", "space_group": "P4/mmm", "property": "Mössbauer parameters", "of": {"nucleus": "193Ir"}, "method": {"name": "r²SCAN", "program": "dft", "known_error": "These runs use's own PAW data, which differ from the ground state's."}, "notes": ["Spin–orbit coupling is left out, which can move the gradients at and beside Ir and Pt. In our tests it moved some heavy elements' by next to nothing, and Bi's in Bi₂Se₃ by over half."], "values": {"sites": {"Ir": {"isomer_shift_mm_per_s": 0.6, "quadrupole_splitting_mm_per_s": -0.32, "Vzz_1e21_V_per_m2": -2.1, "asymmetry": 0, "Vzz_axis": "along c"}}}, "structure": {"cell": {"a": 2.713, "c": 7.73}, "sites": [["Rh", "2g", 0, 0, 0.2405], ["Ir", "1c", 0.5, 0.5, 0], ["Pt", "1d", 0.5, 0.5, 0.5]], "relaxed_in": "r²SCAN", "starting_structure": "a calculated one from the Alexandria database"}, "ground_state": {"method": "r²SCAN", "program": "dft", "energy_above_hull_meV_per_atom": 0, "magnetic_order": "none"}, "notes_on_the_results": {"notes": ["The parameters are for atoms at rest. Velocities are for the γ ray of 73 keV. The splitting has the sign of eQVzz, for the ground level's tabulated quadrupole moment Q of +751 mb (Stone, IAEA, INDC(NDS)-0833, 2021).", "By Löwdin's projections in the DFT code, Ir's d orbitals hold 7.79 electrons, and dxy + dx²−y² − (dxz + dyz)/2 − dz² is −0.04, with z along the axis of Vzz. These counts move charge from anions to cations, so they compare only between sites with like neighbours, and to about 0.03 electron. A positive imbalance makes Vzz more positive, but uneven p orbitals, which aren't counted, often outweigh it.", "The isomer shift is against Ir metal, from the density at the nucleus by a straight line that is fitted to the measured shifts of 7 sites. So few sites make the known error itself unsure, and five of them are complex ions, which we calculated in salts of our own choice."]}, "run_times": {"this_property": ["r²SCAN single point with electric field gradients (4 atoms, 16,820 k-points): 2.4 min on 4 vCPUs (Intel Xeon).", "r²SCAN single point with electric field gradients on a coarser k-mesh as a check (4 atoms, 6,776 k-points): 54 s on 4 vCPUs (Intel Xeon).", "r²SCAN single point (4 atoms, 3,468 k-points): 20 s on 4 vCPUs (AMD EPYC).", "Together these used 15 vCPU-minutes."]}}